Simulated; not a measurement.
{"formula": "GaV4S8", "space_group": "F-43m", "property": "relaxed structure and ground state", "method": {"name": "rVV10", "program": "VASP 6.6.1", "in_general": "The crystal is relaxed with density functional theory in VASP, a plane-wave PAW code, using rVV10, a nonlocal van der Waals functional, with spin. DFT starts from a learned potential's guess (PET-MAD or PET-OMat) where that lies near the starting structure, and from the starting structure too where the guess goes far. A few collinear magnetic orders are tried wherever a moment survives, and the relaxation keeps the starting symmetry unless such an order lowers it. All this is at 0 K, for perfectly ordered crystals, without zero-point energy, spin–orbit coupling or a Hubbard U. VASP gives the energies, forces and stresses, and our own optimiser moves the atoms and the cell, with the stress corrected for the finite cutoff.", "caveats": ["This functional's exchange is a GGA's, which makes a magnetic insulator's gap far too narrow, or closes it. In our test rev-vdW-DF2 gave NiCl₂ 1.0 eV, where HSE06 gave 4.2.", "The ground state's runs didn't search the filling of the open d or f shell, so a state of lower energy, perhaps with a gap, may have been missed."]}, "notes": ["This functional's exchange is a GGA's, which makes a magnetic insulator's gap far too narrow, or closes it. In our test rev-vdW-DF2 gave NiCl₂ 1.0 eV, where HSE06 gave 4.2."], "caution": "Some of these results are doubtful; see the notes after them.", "structure": {"cell": {"a": 9.724}, "sites": [["Ga", "4a", 0, 0, 0], ["V", "16e", 0.3964, 0.3964, 0.3964], ["S", "16e", 0.1368, 0.1368, 0.1368], ["S", "16e", 0.6295, 0.6295, 0.6295]], "relaxed_in": "rVV10", "starting_structure": "a measured one from the Crystallography Open Database", "before_relaxation": {"space_group": "F-43m", "cell": {"a": 9.661}, "sites": [["Ga", "4a", 0, 0, 0], ["V", "16e", 0.394, 0.394, 0.394], ["S", "16e", 0.1358, 0.1358, 0.1358], ["S", "16e", 0.6293, 0.6293, 0.6293]]}}, "values": {"volume_Å3_per_atom": 17.68, "density_g_per_cm3": 3.83, "formation_energy_eV_per_atom": -0.96, "band_gap_eV": 0.0, "magnetic_order": "ferromagnetic", "net_spin_moment_μB_per_formula_unit": 0.98, "largest_atomic_spin_moment_μB": 0.22}, "measured": ["Measured at an unlisted temperature: a = 9.661 Å (Pocha et al., Chemistry of Materials 12, 2882, 2000; COD 4002263). The relaxed volume is 2.0% larger. In the measured cell, the relaxed fractional coordinates put every atom within 0.04 Å of its measured place."], "notes_on_the_results": {"notes": ["Relaxed GaV₄S₈: space group F-43m, 13 atoms in the primitive cell, 17.68 Å³ per atom, 3.83 g/cm³", "Neighbours: Ga has 4 S at 2.30 Å [GaS₄ tetrahedron]. V has 6 S (3 at 2.29 and 3 at 2.57 Å) and 3 V at 2.85 Å [VS₆ octahedron, uneven bonds, angles 75 to 102°]. S1 has 1 Ga at 2.30 Å and 3 V at 2.57 Å. S2 has 3 V at 2.29 Å.", "Formation energy: −0.960 eV per atom, from α-Ga (space group Cmce), bcc V (space group Im-3m) and orthorhombic S₈ (space group Fddd).", "Magnetism: undecided, since the lowest states are too close to rank with confidence. One has opposed spins and no net moment, and the results here are for another, which is ferromagnetic, with a net moment of 0.98 μB per formula unit (μ₀M = 0.050 T). The moments within atomic spheres, whose radii are about 0.4 of each atom's shortest bond and so grow with it, are V 0.22 μB. DFT often gives a metal weak moments that the real one lacks, so these may not be real.", "This is the lowest state found from 15 collinear starts. On the structure relaxed from parallel spins, rougher runs with fewer k-points give the states these energies in meV per V, by the share of V–V pairs that are opposed: half at 2.85 Å, half at 4.03 Å and half at 5.98 Å (0.5 μB on V), −6.5; none at 2.85 Å, 2/3 at 4.03 Å and 2/3 at 5.98 Å (1.0 μB on V), −5.0; 2/3 at 2.85 Å, 2/3 at 4.03 Å and 1/3 at 5.98 Å (0.5 μB on V), −4.9; 2/3 at 2.85 Å, none at 4.03 Å and 2/3 at 5.98 Å (0.5 μB on V), −3.1; parallel, 0. The differences below zero are too small for those runs to tell, and weren't followed up. The list leaves out further states, from −2.9 up.", "The V ions lie on a symmetry axis with their d level partly filled. Uniform strains that split it led to no clearly lower state, but no run started from a Jahn–Teller distortion that alternates from ion to ion. So rVV10 could have missed a gap that needs such a distortion, or an order of the orbitals or charges.", "Band gap (rVV10): none, so it is a metal. The density of states at the Fermi level, averaged over about 0.1 eV, is 0.66 per eV per atom. Its spin polarisation is 83%, in favour of the majority spin. It is on the verge of being a half-metal, and isn't counted as one: the minority spin has a gap of 0.21 eV, with the Fermi level within 0.05 eV of its upper edge."]}, "run_times": {"this_calculation": ["VASP, rVV10 single point, 16 runs (13 atoms): from 36 s (5×5×5 k-mesh, light settings) to 4.4 min (4×4×4 k-mesh, spin-polarised, light settings) on 16 vCPUs, summing to 32 min.", "VASP, rVV10 single point, 4 runs (26 atoms, spin-polarised): from 3.0 min to 7.2 min (both of those: 64 k-points, light settings) on 32 vCPUs, summing to 19 min.", "The learned potential PET-OMat, finite-difference Hessian to precondition DFT's relaxation, 8 runs: from 12 s (13 atoms) to 16 s (26 atoms) on 4 vCPUs (AMD EPYC), summing to 1.8 min.", "VASP, rVV10 relaxation, 5 runs (13 atoms, spin-polarised): from 5.0 min to 8.8 min (both of those: 5×5×5 k-mesh, 4 steps) on 16 vCPUs, summing to 37 min.", "VASP, rVV10 relaxation, 3 runs (26 atoms, spin-polarised): from 9.9 min (75 k-points, 3 steps) to 14 min (36 k-points, 5 steps) on 32 vCPUs, summing to 38 min.", "VASP, rVV10 single point with band energies (13 atoms, 6×6×6 k-mesh, bands at 32 k-points, spin-polarised): 4.1 min on 16 vCPUs (AMD EPYC).", "Together these used 50 vCPU-hours."]}}